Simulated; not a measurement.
{"formula": "Ba3(BO3)2", "space_group": "Pnnm", "property": "band gap under pressure", "method": {"name": "r²SCAN, from cells of slightly less and more volume with the shape and atoms relaxed, at 0 K", "program": "dft", "known_error": "In our tests of r²SCAN on nine mostly stiff crystals without moments, the gap's dE/d ln V was on average 1.0 eV from the measured one and its dE/dP 7 meV per GPa, though a soft crystal's error per GPa can be many times that."}, "notes": ["The remaining notes are on the crystal's structure and ground state.", "The gap in r²SCAN is typically 20 to 30% too narrow, by our tests."], "caution": "The crystal's structure or ground state is in some doubt; see the notes after the results.", "values": {"gap_slope_with_pressure_meV_per_GPa": 46.3, "gap_slope_with_log_volume_eV": -3.22, "least_direct_gap_slope_with_log_volume_eV": -3.22, "hydrostatic_bulk_modulus_GPa": 69.6}, "structure": {"cell": {"a": 5.157, "b": 7.095, "c": 10.273}, "sites": [["Ba", "2a", 0, 0, 0], ["Ba", "4f", 0, 0.5, 0.1887], ["B", "4g", 0.4762, 0.2661, 0], ["O", "4g", 0.2648, 0.6849, 0], ["O", "8h", 0.1534, 0.7327, 0.3831]], "relaxed_in": "r²SCAN", "starting_structure": "a calculated one from the Materials Project"}, "ground_state": {"method": "r²SCAN", "program": "dft", "energy_above_hull_meV_per_atom": 71, "band_gap_eV": 3.67, "magnetic_order": "none"}, "notes_on_the_results": {"notes": ["With 2% less and more volume (steps of 0.02 in ln V), and the shape and atoms relaxed, the pressure changes by +1.46 and −1.33 GPa, which is a bulk modulus of 69.6 GPa. Each 1% of volume changes a by 0.28%, b by 0.37% and c by 0.35%.", "The r²SCAN gap changes by +63 meV when squeezed and by −66 meV when stretched, so dE/d ln V is −3.22 eV and dE/dP is 46.3 meV per GPa.", "The gap stays direct, so the least direct gap has nearly the same slope.", "The remaining notes are on the crystal's structure and ground state.", "The crystal lies 71 meV per atom above another structure of this formula, one from our own calculations in space group C2/c."]}, "run_times": {"this_property": ["r²SCAN relaxation in a fixed cell, 6 runs (22 atoms, 108 k-points): from 16 s to 40 s (both of those: 3 steps) on 16 vCPUs (Intel Xeon), summing to 2.7 min.", "r²SCAN single point with band energies, 3 runs (22 atoms, 36 k-points, bands at 28 k-points): 12 to 17 s each on 16 vCPUs (Intel Xeon), summing to 44 s.", "Together these used 55 vCPU-minutes."]}}